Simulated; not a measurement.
{"material": "NbRh on AlGaAs₂(001)", "family": "metallic compounds on III–V and II–VI semiconductors", "design": {"semiconductor": "AlGaAs2", "face": "(001)", "contact": "NbRh"}, "name": "NbRh on AlGaAs₂(001)", "semiconductor": "AlGaAs2", "semiconductor_face": "(001)", "contact": "NbRh", "contact_structure": "relaxed from COD 2310202", "contact_space_group": "P4/mmm", "spin": "none, so any magnetic order is left out", "terminating_element": null, "segregated_element": null, "method": "Periodic cells of alternating semiconductor and contact, each with two interfaces and its own orientation of the contact, which takes the strain. The learned potential PET-MAD chose each cell's endings and arrangement. Our DFT code then relaxed all but the semiconductor's middle in r²SCAN (PAW, 480 eV). A barrier joins r²SCAN's Fermi level to the bulk's HSE06 band edges through the electrostatic potential in that middle, with spin–orbit coupling in the valence edge. It and the interface energy are means of the cell's two interfaces. The interface energy is against the bulk semiconductor and the strained contact, whose strain energy is the learned potential's, at the chemical potentials given, which are in the middle of any range that is left free, and against the pure element for any added atoms. That with no reservoir has each cell at the potentials that favour it least, of those that the two crystals allow with the difference between the two mixed elements held as given. A relaxation has settled once its forces are under 0.12 eV/Å and the next step promises under 0.03 eV, or once they are under 0.35 eV/Å and two steps have gained under 0.03 eV.", "check_against_measurements": {"summary": "This method failed its comparison with measurements on such contacts. Against 47 published barriers of cleanly laid contacts on III–V crystals, nearly all pure metals and two on an antimony-covered face, it was 0.30 eV off (root mean square), and 0.19 eV too low on average. The difference between two contacts on one crystal was 0.22 eV off, which is worse than the 0.17 eV of predicting none, though the difference between two semiconductors under one metal did beat that. These compounds, the ordered alloys and interface energies are unchecked. So these values are this method's, and aren't known to be a real contact's.", "properties": {}}, "notes": ["arsenic's chemical potential is against its layers as r²SCAN relaxed them, which lie much further apart than in grey arsenic", "every interface is clean and at 0 K; the search lets the outer 3 to 4 Å of each crystal mix, which for a reactive metal can take up most or all of the contact, as that may be only 11 Å thick", "the search is short and can miss the lowest arrangement, and the barriers have no image lowering or band bending", "the k-mesh is shifted to leave out the zone's centre, so states at a band's very edge aren't sampled; a negative barrier means that the Fermi level lies in the band, and its size is rough", "VASP supplied the band edges' small steps from the k-mesh to the true extrema, and the spin–orbit shift", "the two mixed elements' chemical potentials differ as the energies of formation of AlAs and GaAs do, or as nearly as the contact allows", "AlGaAs₂ is an ordered crystal, which stands for the alloy with equal parts", "a parent compound's calculated gap is 0.2 to 0.4 eV too narrow, so this crystal's is probably narrower than the real alloy's"], "caution": "Some of these results are doubtful; see the notes after them.", "electron_barrier_eV": 0.88, "hole_barrier_eV": 0.86, "hse06_band_gap_eV": 1.74, "interface_energy_J_per_m2": 0.63, "interface_energy_with_no_reservoir_J_per_m2": 1.14, "values_are": "means over the cells", "cells_without_a_result": 0, "barrier_standard_error_eV": 0.15, "barrier_standard_error_is": "from these cells' scatter", "chemical_potentials_against_the_elements_eV": {"Al": -0.79, "Ga": -0.45, "As": -0.45, "Nb": -0.45, "Rh": -0.45}, "cells": [{"contact_face": "(001)", "contact_strains_percent": [-0.3, -0.3], "area_angstrom2": 64.5, "formula": "Al17As30Ga14Nb24Rh33", "electron_barrier_eV": 0.62, "hole_barrier_eV": 1.12, "interface_energy_J_per_m2": 0.5, "rough_electron_barriers_at_the_semiconductors_upper_and_lower_faces_from_the_field_in_its_middle_eV": [0.55, 0.68], "depth_of_the_deepest_atom_whose_bonding_differs_from_the_bulks_angstrom": 4.8, "k_mesh": [4, 4, 1], "largest_force_eV_per_angstrom": 0.093, "relaxation_settled": true, "thickest_mixed_layer_angstrom": 1.6, "contact_atoms": 57, "contact_atoms_over_3.6_angstrom_from_the_semiconductors": 26, "structure_from_the_learned_potential": {"lattice_angstrom": [[8.029, 0.0, 0.0], [0.0, 8.029, 0.0], [-2.063, -2.007, 33.912]], "species": ["Nb", "Nb", "Nb", "Nb", "Nb", "Nb", "Nb", "Nb", "Rh", "Rh", "Rh", "Rh", "Rh", "Rh", "Rh", "Rh", "Al", "As", "Al", "Al", "Al", "Al", "As", "As", "Rh", "As", "As", "As", "As", "Ga", "Ga", "Ga", "Ga", "As", "As", "As", "As", "Al", "Al", "Al", "Al", "As", "As", "As", "As", "Ga", "Ga", "Ga", "Ga", "As", "As", "As", "As", "Al", "Al", "Al", "Al", "As", "As", "As", "As", "Ga", "Ga", "Ga", "Ga", "As", "As", "As", "As", "Al", "Al", "Ga", "Ga", "Al", "Al", "As", "As", "As", "Rh", "Rh", "Rh", "Rh", "Rh", "Rh", "Rh", "Rh", "Nb", "Nb", "Nb", "Nb", "Nb", "Nb", "Nb", "Nb", "Rh", "Rh", "Rh", "Rh", "Rh", "Rh", "Rh", "Rh", "Nb", "Nb", "Nb", "Nb", "Nb", "Nb", "Nb", "Nb", "Rh", "Rh", "Rh", "Rh", "Rh", "Rh", "Rh", "Rh"], "cartesian_positions_angstrom": [[2.035, 0.004, -14.598], [2.026, 4.018, -14.537], [6.085, 0.005, -14.557], [6.103, 4.018, -14.542], [4.155, 2.007, -14.512], [4.156, 6.032, -14.512], [7.988, 1.993, -14.515], [7.988, 6.045, -14.513], [2.058, 1.986, -12.637], [2.059, 6.053, -12.637], [4.099, 0.005, -12.528], [4.15, 4.021, -12.553], [8.051, 0.005, -12.498], [8.076, 4.02, -12.467], [6.099, 1.997, -12.413], [6.097, 6.041, -12.412], [2.12, 4.018, -11.18], [2.055, 0.005, -11.059], [3.989, 1.968, -10.999], [3.986, 6.072, -10.993], [0.13, 2.014, -10.96], [0.131, 6.027, -10.96], [6.098, 4.018, -10.876], [6.048, 0.003, -10.807], [4.015, 4.014, -9.593], [3.183, 1.915, -8.517], [3.184, 6.122, -8.517], [0.629, 2.007, -8.502], [0.629, 6.029, -8.503], [0.067, 8.033, -7.17], [0.124, 4.019, -7.13], [3.856, 0.005, -7.05], [3.96, 4.018, -7.099], [6.012, 0.001, -5.81], [6.06, 4.015, -5.775], [1.932, 0.0, -5.573], [2.036, 4.015, -5.605], [6.022, 6.022, -4.256], [6.022, 2.007, -4.256], [2.007, 6.022, -4.256], [2.007, 2.007, -4.256], [0.0, 6.022, -2.844], [0.0, 2.007, -2.844], [4.015, 6.022, -2.844], [4.015, 2.007, -2.844], [0.0, 0.0, -1.422], [0.0, 4.015, -1.422], [4.015, 0.0, -1.422], [4.015, 4.015, -1.422], [6.022, 0.0, 0.0], [6.022, 4.015, 0.0], [2.007, 0.0, 0.0], [2.007, 4.015, 0.0], [6.022, 6.022, 1.411], [6.022, 2.007, 1.411], [2.007, 6.022, 1.411], [2.007, 2.007, 1.411], [0.0, 6.022, 2.822], [0.0, 2.007, 2.822], [4.015, 6.022, 2.822], [4.015, 2.007, 2.822], [0.0, 0.0, 4.245], [0.0, 4.015, 4.245], [4.015, 0.0, 4.245], [4.015, 4.015, 4.245], [6.005, 0.22, 5.644], [6.008, 3.816, 5.673], [2.022, 0.219, 5.645], [2.023, 3.811, 5.674], [6.018, 6.043, 6.548], [2.024, 6.041, 6.545], [2.223, 0.407, 8.137], [5.808, 0.406, 8.137], [2.15, 3.692, 8.19], [5.88, 3.691, 8.187], [8.033, 6.039, 8.094], [8.03, 2.021, 8.204], [4.015, 5.972, 8.159], [1.99, 6.028, 9.499], [6.041, 6.03, 9.495], [8.027, 4.043, 9.588], [8.03, 8.025, 9.595], [4.016, 4.018, 9.738], [4.014, 8.018, 9.761], [2.008, 2.018, 9.947], [6.022, 2.019, 9.944], [1.966, 4.173, 11.66], [6.061, 4.173, 11.662], [1.957, 7.879, 11.665], [6.064, 7.879, 11.666], [4.012, 6.031, 11.666], [8.024, 6.029, 11.666], [8.024, 2.017, 11.736], [4.015, 2.004, 11.736], [4.014, 8.031, 13.579], [2.005, 6.028, 13.672], [4.014, 4.022, 13.573], [2.012, 2.013, 13.516], [8.03, 8.029, 13.608], [6.022, 6.028, 13.681], [8.03, 4.028, 13.605], [6.018, 2.013, 13.523], [1.983, 8.092, 15.532], [8.036, 6.025, 15.569], [1.983, 3.961, 15.532], [8.033, 2.014, 15.52], [6.037, 8.092, 15.526], [3.998, 6.025, 15.519], [6.035, 3.962, 15.524], [3.999, 2.014, 15.5], [4.014, 8.037, 17.41], [2.01, 6.028, 17.441], [4.014, 4.02, 17.412], [2.002, 2.014, 17.5], [8.028, 8.046, 17.51], [6.015, 6.027, 17.409], [8.028, 4.011, 17.512], [6.025, 2.014, 17.472]]}, "structure_relaxed_in_r2scan": {"lattice_angstrom": [[8.029, 0.0, 0.0], [0.0, 8.029, 0.0], [-2.103, -2.006, 33.907]], "species": ["Nb", "Nb", "Nb", "Nb", "Nb", "Nb", "Nb", "Nb", "Rh", "Rh", "Rh", "Rh", "Rh", "Rh", "Rh", "Rh", "Al", "As", "Al", "Al", "Al", "Al", "As", "As", "Rh", "As", "As", "As", "As", "Ga", "Ga", "Ga", "Ga", "As", "As", "As", "As", "Al", "Al", "Al", "Al", "As", "As", "As", "As", "Ga", "Ga", "Ga", "Ga", "As", "As", "As", "As", "Al", "Al", "Al", "Al", "As", "As", "As", "As", "Ga", "Ga", "Ga", "Ga", "As", "As", "As", "As", "Al", "Al", "Ga", "Ga", "Al", "Al", "As", "As", "As", "Rh", "Rh", "Rh", "Rh", "Rh", "Rh", "Rh", "Rh", "Nb", "Nb", "Nb", "Nb", "Nb", "Nb", "Nb", "Nb", "Rh", "Rh", "Rh", "Rh", "Rh", "Rh", "Rh", "Rh", "Nb", "Nb", "Nb", "Nb", "Nb", "Nb", "Nb", "Nb", "Rh", "Rh", "Rh", "Rh", "Rh", "Rh", "Rh", "Rh"], "cartesian_positions_angstrom": [[2.03, -0.001, -14.565], [2.059, 4.003, -14.59], [6.165, 0.001, -14.573], [6.152, 4.003, -14.522], [4.155, 1.963, -14.527], [4.156, 6.056, -14.532], [8.074, 1.974, -14.518], [8.072, 6.044, -14.519], [2.094, 1.978, -12.607], [2.094, 6.04, -12.611], [4.134, -0.006, -12.537], [4.172, 4.01, -12.565], [8.082, -0.006, -12.502], [8.11, 4.01, -12.477], [6.128, 1.979, -12.463], [6.128, 6.039, -12.468], [2.156, 4.01, -11.174], [2.108, -0.006, -11.066], [4.04, 1.97, -11.004], [4.039, 6.049, -11.005], [0.15, 2.003, -10.995], [0.15, 6.016, -10.996], [6.12, 4.011, -10.936], [6.077, -0.006, -10.828], [4.073, 4.011, -9.584], [3.195, 1.894, -8.531], [3.193, 6.125, -8.531], [0.647, 2.006, -8.512], [0.644, 6.032, -8.508], [0.063, 8.035, -7.166], [0.134, 4.016, -7.137], [3.843, -0.004, -7.052], [3.952, 4.011, -7.113], [5.997, -0.001, -5.796], [6.054, 4.016, -5.768], [1.926, -0.0, -5.565], [2.035, 4.015, -5.597], [6.022, 6.022, -4.256], [6.022, 2.007, -4.256], [2.007, 6.022, -4.256], [2.007, 2.007, -4.256], [0.0, 6.022, -2.844], [0.0, 2.007, -2.844], [4.015, 6.022, -2.844], [4.015, 2.007, -2.844], [0.0, 0.0, -1.422], [0.0, 4.015, -1.422], [4.015, 0.0, -1.422], [4.015, 4.015, -1.422], [6.022, 0.0, 0.0], [6.022, 4.015, 0.0], [2.007, 0.0, 0.0], [2.007, 4.015, 0.0], [6.022, 6.022, 1.411], [6.022, 2.007, 1.411], [2.007, 6.022, 1.411], [2.007, 2.007, 1.411], [0.0, 6.022, 2.822], [0.0, 2.007, 2.822], [4.015, 6.022, 2.822], [4.015, 2.007, 2.822], [0.0, 0.0, 4.245], [0.0, 4.015, 4.245], [4.015, 0.0, 4.245], [4.015, 4.015, 4.245], [6.01, 0.207, 5.631], [6.01, 3.795, 5.66], [2.021, 0.219, 5.646], [2.02, 3.785, 5.669], [6.035, 6.026, 6.563], [1.999, 6.024, 6.538], [2.227, 0.442, 8.151], [5.763, 0.406, 8.112], [2.142, 3.666, 8.218], [5.857, 3.698, 8.186], [8.046, 6.03, 8.099], [8.023, 2.016, 8.162], [3.989, 5.953, 8.12], [1.996, 6.016, 9.532], [6.022, 6.024, 9.469], [8.019, 4.02, 9.591], [8.027, 8.034, 9.588], [4.005, 4.021, 9.734], [4.002, 8.001, 9.74], [1.974, 2.015, 9.994], [6.033, 2.01, 9.884], [2.005, 4.182, 11.653], [6.019, 4.159, 11.651], [1.998, 7.854, 11.653], [6.022, 7.877, 11.654], [4.064, 6.027, 11.651], [7.979, 6.025, 11.657], [7.936, 2.003, 11.726], [4.09, 1.987, 11.715], [4.025, 8.009, 13.622], [2.015, 6.02, 13.604], [4.024, 4.022, 13.603], [2.004, 2.002, 13.41], [8.019, 8.017, 13.553], [6.024, 6.018, 13.766], [8.019, 4.021, 13.54], [6.009, 2.001, 13.579], [1.948, 8.124, 15.501], [8.166, 6.012, 15.507], [1.945, 3.919, 15.501], [8.122, 2.012, 15.518], [6.086, 8.161, 15.518], [3.904, 6.002, 15.562], [6.087, 3.869, 15.514], [3.88, 2.015, 15.51], [4.022, 8.022, 17.389], [2.007, 6.019, 17.456], [4.021, 4.011, 17.403], [2.014, 2.003, 17.525], [8.014, 8.011, 17.458], [6.007, 6.018, 17.293], [8.013, 4.024, 17.467], [6.0, 2.003, 17.439]]}}, {"contact_face": "(001)", "contact_strains_percent": [-0.3, -0.3], "area_angstrom2": 80.6, "formula": "Al21As44Ga20Nb30Rh39", "electron_barrier_eV": 1.17, "hole_barrier_eV": 0.56, "interface_energy_J_per_m2": 0.59, "k_mesh": [4, 4, 1], "largest_force_eV_per_angstrom": 0.104, "relaxation_settled": true, "thickest_mixed_layer_angstrom": 2.4, "contact_atoms": 69, "contact_atoms_over_3.6_angstrom_from_the_semiconductors": 33, "structure_from_the_learned_potential": {"lattice_angstrom": [[4.015, 8.029, 0.0], [-8.029, 4.015, 0.0], [-2.41, -3.266, 36.522]], "species": ["Nb", "Nb", "Nb", "Nb", "Nb", "Nb", "Nb", "Nb", "Nb", "Nb", "Rh", "Rh", "Rh", "Rh", "Rh", "Rh", "Rh", "Rh", "Rh", "Rh", "As", "As", "Al", "As", "As", "Al", "Al", "Al", "Al", "Rh", "Al", "As", "As", "As", "As", "As", "Ga", "Ga", "Ga", "Ga", "Ga", "As", "As", "As", "As", "As", "Al", "Al", "Al", "Al", "Al", "As", "As", "As", "As", "As", "Ga", "Ga", "Ga", "Ga", "Ga", "As", "As", "As", "As", "As", "Al", "Al", "Al", "Al", "Al", "As", "As", "As", "As", "As", "Ga", "Ga", "Ga", "Ga", "Ga", "As", "As", "As", "As", "As", "Al", "Al", "Al", "Al", "Al", "As", "As", "As", "As", "As", "Ga", "Ga", "Rh", "Ga", "Ga", "Ga", "As", "As", "Rh", "Rh", "As", "As", "Rh", "Rh", "Rh", "As", "Rh", "Rh", "Nb", "Nb", "Nb", "Nb", "Nb", "Nb", "Nb", "Nb", "Nb", "Nb", "Rh", "Rh", "Rh", "Rh", "Rh", "Rh", "Rh", "Rh", "Rh", "Rh", "Nb", "Nb", "Nb", "Nb", "Nb", "Nb", "Nb", "Nb", "Nb", "Nb", "Rh", "Rh", "Rh", "Rh", "Rh", "Rh", "Rh", "Rh", "Rh", "Rh"], "cartesian_positions_angstrom": [[-4.633, 3.785, -14.605], [1.608, 8.617, -14.589], [-7.572, 4.233, -14.576], [0.914, 3.126, -14.588], [-3.967, 9.323, -14.558], [-1.838, 3.421, -14.548], [-4.31, 6.608, -14.528], [-1.514, 6.174, -14.506], [-1.159, 8.931, -14.499], [1.259, 5.834, -14.498], [-5.948, 5.435, -12.703], [-2.344, 10.658, -12.706], [2.919, 7.017, -12.673], [-0.696, 1.812, -12.604], [-3.478, 2.202, -12.567], [-3.122, 4.998, -12.493], [-2.738, 7.756, -12.436], [-0.291, 4.616, -12.413], [0.095, 7.385, -12.425], [-5.53, 8.255, -12.404], [-4.908, 3.87, -11.197], [1.835, 8.5, -11.12], [-1.132, 9.023, -11.104], [0.946, 2.835, -11.077], [-1.93, 3.474, -11.06], [-3.878, 9.529, -11.04], [-4.357, 6.602, -10.925], [1.375, 5.827, -10.798], [-1.555, 6.226, -10.705], [-2.067, 10.588, -9.667], [-2.003, 1.934, -9.13], [0.004, 5.994, -8.69], [-3.759, 6.091, -8.631], [-4.2, 9.992, -8.563], [0.28, 1.985, -8.475], [-0.214, 10.02, -8.256], [-4.007, 7.999, -7.146], [0.034, 4.031, -7.136], [-3.996, 11.993, -7.11], [-4.019, 4.151, -7.094], [-0.031, 7.891, -7.054], [-6.019, 4.028, -5.654], [2.025, 4.02, -5.674], [2.006, 8.013, -5.672], [-1.985, 4.035, -5.687], [-2.036, 8.008, -5.652], [-2.007, 10.037, -4.256], [-6.022, 6.022, -4.256], [2.007, 6.022, -4.256], [-2.007, 2.007, -4.256], [-2.007, 6.022, -4.256], [0.0, 10.037, -2.844], [-4.015, 6.022, -2.844], [-4.015, 10.037, -2.844], [0.0, 2.007, -2.844], [0.0, 6.022, -2.844], [-4.015, 4.015, -1.422], [-4.015, 8.029, -1.422], [0.0, 0.0, -1.422], [0.0, 4.015, -1.422], [0.0, 8.029, -1.422], [-6.022, 4.015, 0.0], [2.007, 4.015, 0.0], [2.007, 8.029, 0.0], [-2.007, 4.015, 0.0], [-2.007, 8.029, 0.0], [-2.007, 10.037, 1.411], [-6.022, 6.022, 1.411], [2.007, 6.022, 1.411], [-2.007, 2.007, 1.411], [-2.007, 6.022, 1.411], [0.0, 10.037, 2.822], [-4.015, 6.022, 2.822], [-4.015, 10.037, 2.822], [0.0, 2.007, 2.822], [0.0, 6.022, 2.822], [-4.015, 4.015, 4.245], [-4.015, 8.029, 4.245], [0.0, 0.0, 4.245], [0.0, 4.015, 4.245], [0.0, 8.029, 4.245], [-6.038, 4.036, 5.671], [2.016, 4.022, 5.687], [2.001, 7.982, 5.69], [-1.998, 3.989, 5.663], [-2.001, 8.055, 5.654], [-2.006, 6.034, 7.018], [-2.018, 10.057, 7.076], [-2.043, 1.964, 7.07], [-6.071, 6.039, 7.108], [2.016, 5.993, 7.163], [-3.997, 6.051, 8.422], [-4.042, 2.126, 8.477], [-0.069, 5.887, 8.497], [-0.054, 1.914, 8.542], [-3.946, 10.107, 8.615], [0.244, 8.017, 9.62], [-4.109, 8.005, 9.936], [-7.125, 4.019, 10.029], [-3.839, 4.137, 10.011], [-0.686, 3.982, 10.063], [2.569, 7.953, 10.41], [-6.456, 6.274, 10.986], [-2.103, 10.399, 11.809], [-0.655, 8.456, 11.932], [-2.367, 4.233, 12.015], [-2.423, 6.74, 12.016], [-2.517, 1.776, 12.17], [-4.528, 10.351, 12.246], [-5.231, 4.594, 12.22], [-4.774, 7.489, 12.264], [0.949, 6.405, 12.362], [0.43, 3.925, 12.348], [-0.064, 1.055, 12.417], [-2.924, 8.591, 14.091], [-4.036, 2.837, 14.144], [-3.614, 5.682, 14.224], [-6.379, 6.209, 14.274], [-0.803, 5.352, 14.29], [-2.763, 11.443, 14.301], [2.564, 7.786, 14.346], [2.187, 4.951, 14.331], [-1.208, 2.659, 14.335], [-0.135, 8.035, 14.422], [-4.284, 10.154, 16.18], [-4.698, 7.388, 16.128], [-5.127, 4.549, 16.163], [-1.513, 9.761, 16.17], [0.927, 6.521, 16.297], [0.472, 3.778, 16.189], [0.084, 0.965, 16.235], [-1.946, 6.966, 16.153], [-2.379, 4.161, 16.216], [1.293, 9.398, 16.257], [2.139, 4.91, 18.151], [-6.295, 6.172, 18.109], [-2.726, 11.366, 18.113], [-3.115, 8.546, 18.118], [-0.738, 5.369, 18.134], [-1.09, 2.588, 18.13], [2.519, 7.744, 18.139], [-3.551, 5.784, 18.121], [-3.972, 2.951, 18.11], [-0.346, 8.141, 18.112], [-4.318, 10.17, 20.083], [-4.731, 7.35, 20.117], [-5.133, 4.538, 20.044], [-1.503, 9.767, 20.042], [0.899, 6.564, 20.052], [0.488, 3.751, 20.078], [0.094, 0.954, 20.018], [-1.923, 6.95, 20.078], [-2.346, 4.144, 20.029], [1.295, 9.389, 20.005]]}, "structure_relaxed_in_r2scan": {"lattice_angstrom": [[4.015, 8.029, 0.0], [-8.029, 4.015, 0.0], [-2.369, -3.149, 36.489]], "species": ["Nb", "Nb", "Nb", "Nb", "Nb", "Nb", "Nb", "Nb", "Nb", "Nb", "Rh", "Rh", "Rh", "Rh", "Rh", "Rh", "Rh", "Rh", "Rh", "Rh", "As", "As", "Al", "As", "As", "Al", "Al", "Al", "Al", "Rh", "Al", "As", "As", "As", "As", "As", "Ga", "Ga", "Ga", "Ga", "Ga", "As", "As", "As", "As", "As", "Al", "Al", "Al", "Al", "Al", "As", "As", "As", "As", "As", "Ga", "Ga", "Ga", "Ga", "Ga", "As", "As", "As", "As", "As", "Al", "Al", "Al", "Al", "Al", "As", "As", "As", "As", "As", "Ga", "Ga", "Ga", "Ga", "Ga", "As", "As", "As", "As", "As", "Al", "Al", "Al", "Al", "Al", "As", "As", "As", "As", "As", "Ga", "Ga", "Rh", "Ga", "Ga", "Ga", "As", "As", "Rh", "Rh", "As", "As", "Rh", "Rh", "Rh", "As", "Rh", "Rh", "Nb", "Nb", "Nb", "Nb", "Nb", "Nb", "Nb", "Nb", "Nb", "Nb", "Rh", "Rh", "Rh", "Rh", "Rh", "Rh", "Rh", "Rh", "Rh", "Rh", "Nb", "Nb", "Nb", "Nb", "Nb", "Nb", "Nb", "Nb", "Nb", "Nb", "Rh", "Rh", "Rh", "Rh", "Rh", "Rh", "Rh", "Rh", "Rh", "Rh"], "cartesian_positions_angstrom": [[-4.714, 3.798, -14.599], [1.604, 8.548, -14.58], [-7.596, 4.154, -14.554], [0.853, 3.084, -14.612], [-3.979, 9.307, -14.567], [-1.924, 3.412, -14.532], [-4.366, 6.623, -14.503], [-1.552, 6.189, -14.497], [-1.192, 8.938, -14.461], [1.255, 5.792, -14.48], [-5.987, 5.415, -12.695], [-2.391, 10.625, -12.661], [2.87, 6.974, -12.64], [-0.752, 1.791, -12.636], [-3.521, 2.185, -12.567], [-3.18, 4.974, -12.504], [-2.782, 7.749, -12.458], [-0.34, 4.581, -12.452], [0.062, 7.371, -12.453], [-5.577, 8.216, -12.429], [-4.937, 3.834, -11.219], [1.806, 8.483, -11.138], [-1.169, 8.994, -11.092], [0.887, 2.807, -11.098], [-1.976, 3.476, -11.078], [-3.92, 9.515, -11.009], [-4.388, 6.588, -10.929], [1.305, 5.79, -10.846], [-1.592, 6.215, -10.734], [-2.045, 10.598, -9.625], [-2.011, 1.934, -9.162], [-0.0, 6.002, -8.715], [-3.801, 6.062, -8.633], [-4.139, 9.97, -8.52], [0.264, 2.001, -8.461], [-0.193, 10.021, -8.218], [-4.015, 7.97, -7.135], [0.023, 4.054, -7.142], [-3.98, 11.982, -7.102], [-4.021, 4.14, -7.07], [-0.038, 7.888, -7.066], [-6.022, 4.029, -5.644], [2.011, 4.022, -5.678], [2.01, 8.018, -5.688], [-1.982, 4.037, -5.682], [-2.037, 8.003, -5.656], [-2.007, 10.037, -4.256], [-6.022, 6.022, -4.256], [2.007, 6.022, -4.256], [-2.007, 2.007, -4.256], [-2.007, 6.022, -4.256], [0.0, 10.037, -2.844], [-4.015, 6.022, -2.844], [-4.015, 10.037, -2.844], [0.0, 2.007, -2.844], [0.0, 6.022, -2.844], [-4.015, 4.015, -1.422], [-4.015, 8.029, -1.422], [0.0, 0.0, -1.422], [0.0, 4.015, -1.422], [0.0, 8.029, -1.422], [-6.022, 4.015, 0.0], [2.007, 4.015, 0.0], [2.007, 8.029, 0.0], [-2.007, 4.015, 0.0], [-2.007, 8.029, 0.0], [-2.007, 10.037, 1.411], [-6.022, 6.022, 1.411], [2.007, 6.022, 1.411], [-2.007, 2.007, 1.411], [-2.007, 6.022, 1.411], [0.0, 10.037, 2.822], [-4.015, 6.022, 2.822], [-4.015, 10.037, 2.822], [0.0, 2.007, 2.822], [0.0, 6.022, 2.822], [-4.015, 4.015, 4.245], [-4.015, 8.029, 4.245], [0.0, 0.0, 4.245], [0.0, 4.015, 4.245], [0.0, 8.029, 4.245], [-6.034, 4.027, 5.663], [2.018, 4.028, 5.678], [1.998, 7.975, 5.685], [-1.998, 3.982, 5.657], [-2.004, 8.047, 5.649], [-2.01, 6.023, 7.014], [-2.002, 10.051, 7.074], [-2.023, 1.955, 7.071], [-6.067, 6.036, 7.084], [2.017, 5.988, 7.168], [-4.008, 6.016, 8.421], [-4.026, 2.122, 8.486], [-0.076, 5.911, 8.497], [-0.034, 1.974, 8.531], [-3.932, 10.097, 8.597], [0.219, 8.029, 9.663], [-4.08, 7.989, 9.894], [-7.164, 4.056, 9.958], [-3.836, 4.106, 10.034], [-0.702, 4.021, 10.065], [2.56, 7.954, 10.393], [-6.46, 6.268, 10.988], [-2.102, 10.346, 11.847], [-0.693, 8.329, 12.005], [-2.394, 4.227, 12.066], [-2.473, 6.711, 11.936], [-2.57, 1.743, 12.273], [-4.531, 10.367, 12.238], [-5.281, 4.565, 12.193], [-4.795, 7.498, 12.216], [0.972, 6.363, 12.316], [0.443, 3.924, 12.296], [-0.098, 1.085, 12.364], [-3.019, 8.642, 14.112], [-3.985, 3.071, 14.205], [-3.668, 5.803, 14.197], [-6.378, 6.243, 14.251], [-0.826, 5.491, 14.208], [-2.819, 11.501, 14.28], [2.553, 7.854, 14.322], [2.187, 4.965, 14.302], [-1.112, 2.768, 14.299], [-0.171, 8.262, 14.481], [-4.311, 10.232, 16.151], [-4.707, 7.446, 16.135], [-5.159, 4.64, 16.16], [-1.53, 9.861, 16.124], [0.909, 6.614, 16.169], [0.479, 3.87, 16.168], [0.074, 1.05, 16.217], [-1.938, 7.059, 16.099], [-2.368, 4.268, 16.143], [1.309, 9.493, 16.232], [2.126, 5.022, 18.104], [-6.292, 6.289, 18.1], [-2.717, 11.436, 18.083], [-3.105, 8.617, 18.112], [-0.737, 5.498, 18.12], [-1.116, 2.719, 18.095], [2.497, 7.808, 18.116], [-3.521, 5.871, 18.1], [-3.977, 3.055, 18.098], [-0.352, 8.228, 18.108], [-4.325, 10.271, 20.057], [-4.721, 7.441, 20.076], [-5.127, 4.632, 20.034], [-1.51, 9.871, 20.049], [0.891, 6.652, 20.068], [0.476, 3.835, 20.031], [0.082, 1.044, 19.993], [-1.921, 7.045, 20.102], [-2.338, 4.242, 20.039], [1.293, 9.484, 19.998]]}}, {"contact_face": "(110)", "contact_strains_percent": [4.2, -0.3], "area_angstrom2": 64.5, "formula": "Al16As36Ga16Nb26Rh30", "electron_barrier_eV": 0.62, "hole_barrier_eV": 1.12, "interface_energy_J_per_m2": 0.55, "rough_electron_barriers_at_the_semiconductors_upper_and_lower_faces_from_the_field_in_its_middle_eV": [0.56, 0.69], "k_mesh": [4, 4, 1], "largest_force_eV_per_angstrom": 0.026, "relaxation_settled": true, "thickest_mixed_layer_angstrom": 0.0, "contact_atoms": 56, "contact_atoms_over_3.6_angstrom_from_the_semiconductors": 34, "structure_from_the_learned_potential": {"lattice_angstrom": [[8.029, 0.0, 0.0], [0.0, 8.029, 0.0], [2.007, 1.986, 37.75]], "species": ["Nb", "Nb", "Nb", "Rh", "Rh", "Nb", "Rh", "Rh", "Nb", "Nb", "Nb", "Rh", "Rh", "Rh", "Rh", "Rh", "As", "As", "As", "As", "Al", "Al", "Al", "Al", "As", "As", "As", "As", "Ga", "Ga", "Ga", "Ga", "As", "As", "As", "As", "Al", "Al", "Al", "Al", "As", "As", "As", "As", "Ga", "Ga", "Ga", "Ga", "As", "As", "As", "As", "Al", "Al", "Al", "Al", "As", "As", "As", "As", "Ga", "Ga", "Ga", "Ga", "As", "As", "As", "As", "Al", "Al", "Al", "Al", "As", "As", "As", "As", "Ga", "Ga", "Ga", "Ga", "As", "As", "As", "As", "Rh", "Rh", "Rh", "Rh", "Nb", "Rh", "Nb", "Nb", "Rh", "Rh", "Nb", "Nb", "Rh", "Rh", "Nb", "Nb", "Rh", "Rh", "Rh", "Rh", "Nb", "Nb", "Nb", "Nb", "Rh", "Rh", "Rh", "Rh", "Nb", "Nb", "Nb", "Nb", "Rh", "Rh", "Rh", "Rh", "Nb", "Nb", "Nb", "Nb"], "cartesian_positions_angstrom": [[2.007, 3.988, -15.056], [2.008, 0.025, -15.054], [6.024, 7.839, -14.858], [7.963, 2.008, -14.87], [4.086, 2.007, -14.868], [6.024, 4.206, -14.853], [0.075, 6.022, -14.863], [3.946, 6.021, -14.863], [6.029, 2.009, -13.079], [2.009, 2.012, -13.07], [2.01, 6.024, -13.02], [6.026, 6.026, -12.985], [0.049, 8.017, -12.954], [0.05, 4.02, -12.952], [3.969, 4.019, -12.954], [3.971, 8.013, -12.95], [6.022, 3.998, -11.448], [6.021, 0.027, -11.442], [2.01, 0.011, -11.334], [2.011, 4.015, -11.331], [6.025, 6.026, -10.035], [6.027, 2.015, -9.922], [2.011, 6.029, -9.843], [2.011, 2.013, -9.841], [7.989, 6.028, -8.546], [4.064, 6.027, -8.545], [4.04, 2.013, -8.505], [8.013, 2.013, -8.504], [8.021, 4.032, -7.088], [8.021, 8.024, -7.088], [4.028, 4.031, -7.088], [4.029, 8.025, -7.089], [6.025, -0.001, -5.668], [6.024, 4.018, -5.668], [2.01, -0.004, -5.686], [2.01, 4.02, -5.685], [6.022, 6.022, -4.256], [6.022, 2.007, -4.256], [2.007, 6.022, -4.256], [2.007, 2.007, -4.256], [0.0, 6.022, -2.844], [0.0, 2.007, -2.844], [4.015, 6.022, -2.844], [4.015, 2.007, -2.844], [0.0, 0.0, -1.422], [0.0, 4.015, -1.422], [4.015, 0.0, -1.422], [4.015, 4.015, -1.422], [6.022, 0.0, 0.0], [6.022, 4.015, 0.0], [2.007, 0.0, 0.0], [2.007, 4.015, 0.0], [6.022, 6.022, 1.411], [6.022, 2.007, 1.411], [2.007, 6.022, 1.411], [2.007, 2.007, 1.411], [0.0, 6.022, 2.822], [0.0, 2.007, 2.822], [4.015, 6.022, 2.822], [4.015, 2.007, 2.822], [0.0, 0.0, 4.245], [0.0, 4.015, 4.245], [4.015, 0.0, 4.245], [4.015, 4.015, 4.245], [6.021, -0.004, 5.68], [6.016, 4.011, 5.684], [2.009, -0.004, 5.681], [2.015, 4.01, 5.684], [6.008, 2.001, 7.079], [2.018, 6.02, 7.079], [6.008, 6.019, 7.078], [2.019, 2.0, 7.079], [8.026, 2.004, 8.489], [8.026, 6.004, 8.486], [4.013, 1.967, 8.532], [4.013, 6.047, 8.531], [8.027, 8.018, 9.863], [4.013, 4.008, 9.874], [8.025, 4.005, 9.885], [4.017, 8.022, 10.012], [2.002, 3.997, 11.384], [6.02, 3.998, 11.387], [1.915, 8.01, 11.452], [6.113, 8.013, 11.459], [2.018, 1.992, 12.983], [2.022, 6.001, 12.983], [6.021, 6.002, 12.985], [6.026, 1.993, 12.985], [4.012, -0.005, 13.041], [0.006, 8.01, 13.082], [4.011, 3.996, 13.15], [8.028, 4.006, 13.154], [5.965, 8.012, 14.881], [2.079, 8.011, 14.881], [0.006, 1.827, 14.891], [0.006, 6.166, 14.896], [1.95, 3.996, 14.921], [6.09, 3.996, 14.923], [4.023, 5.989, 15.022], [4.024, 2.004, 15.027], [6.066, 6.001, 16.907], [6.071, 1.993, 16.907], [1.972, 6.001, 16.906], [1.968, 1.992, 16.905], [4.018, 3.995, 16.939], [4.019, 8.009, 16.919], [0.004, 3.997, 16.914], [0.004, 8.008, 16.979], [6.058, 3.995, 18.89], [6.0, 8.01, 18.885], [1.978, 3.995, 18.89], [2.035, 8.01, 18.884], [4.018, 2.012, 18.898], [4.018, 5.976, 18.902], [0.004, 1.988, 18.891], [0.003, 6.0, 18.89], [6.08, 1.994, 20.876], [6.079, 5.994, 20.877], [1.955, 1.993, 20.875], [1.954, 5.995, 20.875], [4.017, 8.009, 20.844], [4.018, 3.992, 20.815], [0.002, 8.007, 20.796], [0.001, 3.995, 20.891]]}, "structure_relaxed_in_r2scan": {"lattice_angstrom": [[8.029, 0.0, 0.0], [0.0, 8.029, 0.0], [2.009, 1.998, 37.714]], "species": ["Nb", "Nb", "Nb", "Rh", "Rh", "Nb", "Rh", "Rh", "Nb", "Nb", "Nb", "Rh", "Rh", "Rh", "Rh", "Rh", "As", "As", "As", "As", "Al", "Al", "Al", "Al", "As", "As", "As", "As", "Ga", "Ga", "Ga", "Ga", "As", "As", "As", "As", "Al", "Al", "Al", "Al", "As", "As", "As", "As", "Ga", "Ga", "Ga", "Ga", "As", "As", "As", "As", "Al", "Al", "Al", "Al", "As", "As", "As", "As", "Ga", "Ga", "Ga", "Ga", "As", "As", "As", "As", "Al", "Al", "Al", "Al", "As", "As", "As", "As", "Ga", "Ga", "Ga", "Ga", "As", "As", "As", "As", "Rh", "Rh", "Rh", "Rh", "Nb", "Rh", "Nb", "Nb", "Rh", "Rh", "Nb", "Nb", "Rh", "Rh", "Nb", "Nb", "Rh", "Rh", "Rh", "Rh", "Nb", "Nb", "Nb", "Nb", "Rh", "Rh", "Rh", "Rh", "Nb", "Nb", "Nb", "Nb", "Rh", "Rh", "Rh", "Rh", "Nb", "Nb", "Nb", "Nb"], "cartesian_positions_angstrom": [[2.008, 3.989, -15.009], [2.008, 0.026, -15.009], [6.022, 7.858, -14.844], [7.976, 2.007, -14.897], [4.07, 2.007, -14.897], [6.022, 4.187, -14.844], [0.028, 6.022, -14.856], [3.988, 6.022, -14.855], [6.026, 2.008, -13.07], [2.009, 2.007, -13.059], [2.008, 6.022, -13.004], [6.023, 6.022, -12.949], [0.027, 8.036, -12.976], [0.027, 4.009, -12.976], [3.989, 4.009, -12.976], [3.989, 8.036, -12.976], [6.022, 3.983, -11.432], [6.022, 0.033, -11.432], [2.008, 0.005, -11.31], [2.008, 4.01, -11.311], [6.022, 6.022, -10.057], [6.022, 2.007, -9.929], [2.007, 6.022, -9.869], [2.007, 2.008, -9.867], [7.986, 6.022, -8.548], [4.058, 6.022, -8.548], [4.03, 2.007, -8.503], [8.014, 2.007, -8.503], [8.018, 4.027, -7.1], [8.018, 8.017, -7.1], [4.026, 4.027, -7.1], [4.026, 8.017, -7.1], [6.022, -0.002, -5.666], [6.022, 4.016, -5.666], [2.007, -0.006, -5.683], [2.007, 4.02, -5.683], [6.022, 6.022, -4.256], [6.022, 2.007, -4.256], [2.007, 6.022, -4.256], [2.007, 2.007, -4.256], [0.0, 6.022, -2.844], [0.0, 2.007, -2.844], [4.015, 6.022, -2.844], [4.015, 2.007, -2.844], [0.0, 0.0, -1.422], [0.0, 4.015, -1.422], [4.015, 0.0, -1.422], [4.015, 4.015, -1.422], [6.022, 0.0, 0.0], [6.022, 4.015, 0.0], [2.007, 0.0, 0.0], [2.007, 4.015, 0.0], [6.022, 6.022, 1.411], [6.022, 2.007, 1.411], [2.007, 6.022, 1.411], [2.007, 2.007, 1.411], [0.0, 6.022, 2.822], [0.0, 2.007, 2.822], [4.015, 6.022, 2.822], [4.015, 2.007, 2.822], [0.0, 0.0, 4.245], [0.0, 4.015, 4.245], [4.015, 0.0, 4.245], [4.015, 4.015, 4.245], [6.019, -0.003, 5.671], [6.014, 4.014, 5.671], [2.011, -0.003, 5.671], [2.016, 4.014, 5.671], [6.0, 2.004, 7.089], [2.031, 6.02, 7.091], [6.0, 6.02, 7.091], [2.03, 2.004, 7.089], [8.03, 2.024, 8.47], [8.03, 5.998, 8.472], [4.015, 1.981, 8.547], [4.015, 6.041, 8.55], [8.03, 8.026, 9.821], [4.016, 4.01, 9.928], [8.03, 4.01, 9.902], [4.016, 8.026, 10.027], [1.984, 4.008, 11.376], [6.048, 4.008, 11.376], [1.87, 8.022, 11.433], [6.163, 8.022, 11.433], [2.021, 1.993, 12.976], [2.023, 6.02, 12.976], [6.01, 6.02, 12.977], [6.011, 1.993, 12.977], [4.016, -0.006, 12.992], [0.002, 8.02, 13.1], [4.016, 4.004, 13.118], [8.031, 4.008, 13.231], [5.981, 8.021, 14.876], [2.052, 8.021, 14.876], [0.002, 1.873, 14.885], [0.002, 6.138, 14.885], [1.993, 4.006, 14.934], [6.04, 4.006, 14.935], [4.017, 6.005, 14.954], [4.017, 2.007, 14.955], [6.039, 6.009, 16.885], [6.04, 2.002, 16.885], [1.994, 6.009, 16.885], [1.993, 2.002, 16.885], [4.016, 4.006, 16.87], [4.016, 8.021, 16.855], [0.002, 4.006, 16.902], [0.002, 8.019, 16.913], [6.044, 4.005, 18.855], [6.003, 8.02, 18.845], [1.99, 4.005, 18.855], [2.03, 8.02, 18.845], [4.017, 2.017, 18.876], [4.017, 5.993, 18.877], [0.002, 2.002, 18.84], [0.002, 6.009, 18.84], [6.061, 1.989, 20.841], [6.061, 6.021, 20.841], [1.973, 1.989, 20.841], [1.973, 6.021, 20.841], [4.017, 8.02, 20.868], [4.018, 4.005, 20.823], [0.002, 8.02, 20.764], [0.002, 4.006, 20.859]]}}, {"contact_face": "(100)", "contact_strains_percent": [-0.3, -1.7], "area_angstrom2": 64.5, "formula": "Al16As36Ga16Nb24Rh29", "electron_barrier_eV": 1.1, "hole_barrier_eV": 0.64, "interface_energy_J_per_m2": 0.89, "rough_electron_barriers_at_the_semiconductors_upper_and_lower_faces_from_the_field_in_its_middle_eV": [1.21, 0.99], "k_mesh": [6, 2, 1], "largest_force_eV_per_angstrom": 0.095, "relaxation_settled": true, "thickest_mixed_layer_angstrom": 1.8, "contact_atoms": 53, "contact_atoms_over_3.6_angstrom_from_the_semiconductors": 29, "structure_from_the_learned_potential": {"lattice_angstrom": [[4.015, 4.015, 0.0], [-8.029, 8.029, 0.0], [4.614, -2.707, 36.597]], "species": ["Rh", "Rh", "Rh", "Rh", "Rh", "Rh", "Nb", "Nb", "Nb", "Nb", "Nb", "Nb", "As", "Rh", "Rh", "Rh", "Rh", "Rh", "As", "As", "Rh", "As", "Al", "Al", "Al", "Al", "As", "As", "As", "As", "Ga", "Ga", "Ga", "Ga", "As", "As", "As", "As", "Al", "Al", "Al", "Al", "As", "As", "As", "As", "Ga", "Ga", "Ga", "Ga", "As", "As", "As", "As", "Al", "Al", "Al", "Al", "As", "As", "As", "As", "Ga", "Ga", "Ga", "Ga", "As", "As", "As", "As", "Al", "Al", "Al", "Al", "As", "As", "As", "As", "Ga", "Ga", "Ga", "Ga", "As", "As", "As", "Rh", "Rh", "Rh", "Rh", "Rh", "As", "Nb", "Nb", "Nb", "Nb", "Nb", "Nb", "Rh", "Rh", "Rh", "Rh", "Rh", "Rh", "Nb", "Nb", "Nb", "Nb", "Nb", "Nb", "Rh", "Rh", "Rh", "Rh", "Rh", "Rh", "Nb", "Nb", "Nb", "Nb", "Nb", "Nb"], "cartesian_positions_angstrom": [[-0.231, 3.199, -15.475], [-5.684, 8.56, -15.38], [-3.031, 5.977, -15.42], [1.746, 5.189, -15.446], [-1.05, 7.964, -15.39], [-3.648, 10.61, -15.262], [-2.595, 3.609, -14.174], [-0.599, 5.607, -14.175], [1.994, 2.984, -13.797], [-3.296, 8.242, -13.755], [-0.211, 1.118, -13.744], [-5.15, 6.049, -13.687], [-5.806, 8.608, -12.873], [-3.392, 10.858, -12.481], [-0.477, 3.544, -12.59], [-2.726, 5.731, -12.548], [1.486, 5.552, -12.484], [-0.655, 7.593, -12.438], [-2.524, 8.704, -11.301], [2.486, 3.57, -11.312], [-4.71, 7.517, -11.098], [-2.556, 3.724, -11.188], [-1.919, 6.268, -10.274], [-5.803, 9.5, -9.906], [2.033, 5.657, -9.938], [-6.226, 6.431, -9.617], [-3.924, 6.156, -8.635], [0.078, 1.92, -8.622], [-0.045, 5.933, -8.641], [-4.105, 10.075, -8.236], [0.023, 8.002, -7.24], [-0.034, 3.963, -7.169], [-3.948, 7.996, -7.0], [-0.042, 0.094, -6.983], [-1.915, 8.026, -5.673], [-6.01, 8.027, -5.64], [1.933, 4.032, -5.654], [-2.026, 4.001, -5.728], [-2.007, 6.022, -4.256], [-2.007, 10.037, -4.256], [2.007, 2.007, -4.256], [2.007, 6.022, -4.256], [0.0, 6.022, -2.844], [-4.015, 6.022, -2.844], [-4.015, 10.037, -2.844], [0.0, 2.007, -2.844], [0.0, 8.029, -1.422], [-4.015, 8.029, -1.422], [0.0, 0.0, -1.422], [0.0, 4.015, -1.422], [-2.007, 8.029, 0.0], [-6.022, 8.029, 0.0], [2.007, 4.015, 0.0], [-2.007, 4.015, 0.0], [-2.007, 6.022, 1.411], [-2.007, 10.037, 1.411], [2.007, 2.007, 1.411], [2.007, 6.022, 1.411], [0.0, 6.022, 2.822], [-4.015, 6.022, 2.822], [-4.015, 10.037, 2.822], [0.0, 2.007, 2.822], [0.0, 8.029, 4.245], [-4.015, 8.029, 4.245], [0.0, 0.0, 4.245], [0.0, 4.015, 4.245], [-2.01, 8.074, 5.697], [-6.012, 7.955, 5.674], [2.007, 3.976, 5.664], [-2.012, 4.073, 5.656], [-1.998, 2.033, 6.982], [-6.004, 9.949, 7.056], [-2.002, 6.082, 7.096], [-2.052, 10.028, 7.211], [-0.017, 1.917, 8.364], [0.058, 6.011, 8.449], [-3.973, 6.052, 8.574], [-4.118, 10.058, 8.629], [0.553, 3.918, 9.673], [-3.62, 3.97, 9.854], [3.159, 4.134, 9.906], [-4.247, 8.037, 10.064], [-1.678, 8.037, 11.248], [-1.332, 3.348, 11.342], [-6.572, 8.034, 11.364], [-3.44, 4.06, 12.432], [-5.579, 6.11, 12.508], [-0.655, 1.035, 12.401], [-3.729, 8.201, 12.548], [-1.414, 5.978, 12.588], [1.712, 3.331, 12.883], [-3.878, 10.71, 13.696], [1.045, 5.765, 13.698], [-6.106, 8.881, 13.762], [-0.762, 3.526, 13.826], [-3.519, 6.111, 14.161], [-1.535, 8.107, 14.186], [-0.376, 1.13, 15.258], [-3.066, 3.809, 15.414], [-3.859, 8.574, 15.428], [-5.857, 6.615, 15.414], [-1.071, 5.783, 15.45], [1.669, 3.184, 15.392], [-0.688, 3.468, 16.777], [-6.154, 8.928, 16.899], [-3.419, 6.195, 16.946], [1.301, 5.501, 16.717], [-4.115, 10.906, 16.868], [-1.408, 8.199, 16.936], [-0.997, 5.783, 18.285], [1.541, 3.283, 18.305], [-3.744, 8.544, 18.299], [-2.991, 3.786, 18.302], [-0.485, 1.255, 18.288], [-5.747, 6.539, 18.301], [-0.761, 3.554, 19.844], [-6.102, 8.91, 19.667], [-3.357, 6.17, 19.744], [1.228, 5.588, 19.815], [-4.092, 10.913, 19.65], [-1.328, 8.161, 19.704]]}, "structure_relaxed_in_r2scan": {"lattice_angstrom": [[4.015, 4.015, 0.0], [-8.029, 8.029, 0.0], [4.64, -2.737, 36.627]], "species": ["Rh", "Rh", "Rh", "Rh", "Rh", "Rh", "Nb", "Nb", "Nb", "Nb", "Nb", "Nb", "As", "Rh", "Rh", "Rh", "Rh", "Rh", "As", "As", "Rh", "As", "Al", "Al", "Al", "Al", "As", "As", "As", "As", "Ga", "Ga", "Ga", "Ga", "As", "As", "As", "As", "Al", "Al", "Al", "Al", "As", "As", "As", "As", "Ga", "Ga", "Ga", "Ga", "As", "As", "As", "As", "Al", "Al", "Al", "Al", "As", "As", "As", "As", "Ga", "Ga", "Ga", "Ga", "As", "As", "As", "As", "Al", "Al", "Al", "Al", "As", "As", "As", "As", "Ga", "Ga", "Ga", "Ga", "As", "As", "As", "Rh", "Rh", "Rh", "Rh", "Rh", "As", "Nb", "Nb", "Nb", "Nb", "Nb", "Nb", "Rh", "Rh", "Rh", "Rh", "Rh", "Rh", "Nb", "Nb", "Nb", "Nb", "Nb", "Nb", "Rh", "Rh", "Rh", "Rh", "Rh", "Rh", "Nb", "Nb", "Nb", "Nb", "Nb", "Nb"], "cartesian_positions_angstrom": [[-0.224, 3.212, -15.458], [-5.695, 8.606, -15.402], [-3.032, 5.982, -15.405], [1.771, 5.197, -15.463], [-1.024, 7.986, -15.383], [-3.639, 10.636, -15.261], [-2.578, 3.657, -14.16], [-0.572, 5.64, -14.214], [2.019, 3.016, -13.822], [-3.253, 8.233, -13.722], [-0.194, 1.136, -13.741], [-5.148, 6.078, -13.649], [-5.758, 8.651, -12.917], [-3.355, 10.976, -12.433], [-0.413, 3.594, -12.597], [-2.727, 5.749, -12.514], [1.512, 5.553, -12.515], [-0.642, 7.579, -12.396], [-2.519, 8.684, -11.296], [2.405, 3.54, -11.292], [-4.724, 7.571, -11.074], [-2.512, 3.705, -11.21], [-1.809, 6.278, -10.272], [-5.847, 9.512, -9.883], [2.043, 5.663, -9.933], [-6.231, 6.418, -9.645], [-3.874, 6.184, -8.692], [0.062, 1.901, -8.578], [-0.004, 5.928, -8.594], [-4.098, 10.057, -8.237], [0.023, 8.025, -7.246], [-0.038, 3.952, -7.142], [-3.945, 7.977, -7.007], [-0.054, 0.064, -6.964], [-1.917, 8.028, -5.678], [-6.008, 8.023, -5.643], [1.928, 4.025, -5.641], [-2.035, 4.008, -5.72], [-2.007, 6.022, -4.256], [-2.007, 10.037, -4.256], [2.007, 2.007, -4.256], [2.007, 6.022, -4.256], [0.0, 6.022, -2.844], [-4.015, 6.022, -2.844], [-4.015, 10.037, -2.844], [0.0, 2.007, -2.844], [0.0, 8.029, -1.422], [-4.015, 8.029, -1.422], [0.0, 0.0, -1.422], [0.0, 4.015, -1.422], [-2.007, 8.029, 0.0], [-6.022, 8.029, 0.0], [2.007, 4.015, 0.0], [-2.007, 4.015, 0.0], [-2.007, 6.022, 1.411], [-2.007, 10.037, 1.411], [2.007, 2.007, 1.411], [2.007, 6.022, 1.411], [0.0, 6.022, 2.822], [-4.015, 6.022, 2.822], [-4.015, 10.037, 2.822], [0.0, 2.007, 2.822], [0.0, 8.029, 4.245], [-4.015, 8.029, 4.245], [0.0, 0.0, 4.245], [0.0, 4.015, 4.245], [-2.016, 8.087, 5.686], [-6.011, 7.977, 5.666], [2.001, 3.99, 5.658], [-2.011, 4.087, 5.646], [-2.006, 2.056, 6.98], [-5.998, 9.967, 7.062], [-2.02, 6.097, 7.086], [-2.041, 10.046, 7.195], [-0.027, 1.919, 8.367], [0.031, 6.08, 8.432], [-3.978, 6.059, 8.583], [-4.089, 10.122, 8.619], [0.549, 3.968, 9.59], [-3.634, 4.0, 9.907], [3.1, 4.157, 9.925], [-4.221, 8.088, 9.987], [-1.701, 7.929, 11.353], [-1.268, 3.421, 11.317], [-6.417, 7.999, 11.339], [-3.405, 3.923, 12.463], [-5.633, 6.049, 12.542], [-0.564, 0.894, 12.358], [-3.884, 8.141, 12.508], [-1.419, 5.834, 12.6], [1.744, 3.223, 12.898], [-3.881, 10.649, 13.767], [1.084, 5.64, 13.663], [-6.061, 8.781, 13.856], [-0.758, 3.424, 13.81], [-3.541, 6.024, 14.166], [-1.567, 8.013, 14.204], [-0.348, 1.079, 15.293], [-3.057, 3.729, 15.396], [-3.841, 8.514, 15.46], [-5.834, 6.525, 15.474], [-1.037, 5.71, 15.409], [1.676, 3.142, 15.405], [-0.655, 3.416, 16.724], [-6.127, 8.876, 16.977], [-3.351, 6.131, 16.946], [1.343, 5.452, 16.689], [-4.103, 10.871, 16.953], [-1.367, 8.142, 16.956], [-0.891, 5.692, 18.29], [1.492, 3.303, 18.34], [-3.72, 8.508, 18.326], [-2.907, 3.698, 18.313], [-0.508, 1.278, 18.33], [-5.725, 6.503, 18.318], [-0.744, 3.538, 19.925], [-6.081, 8.888, 19.702], [-3.322, 6.156, 19.693], [1.249, 5.564, 19.931], [-4.082, 10.89, 19.667], [-1.287, 8.143, 19.686]]}}], "notes_on_the_results": {"notes": ["in cells 3 and 4 the two interfaces together are rich in the semiconductor's anions, as the search could choose among a face's endings and add atoms; a real contact with fewer to draw on could have another barrier", "in 3 of its 4 cells the two crystals have mixed, so the interface isn't abrupt: the barrier there is that of the mixed layer found, and not of the contact's own crystal and face, and the interface energy includes the heat of that reaction, as far as this thin cell and short search let it go", "the search could add or remove atoms at the chemical potentials given, as if from a reservoir, and the interface energy includes what that gained; had the two crystals been their only source, with pure elements left over or the alloy's proportions shifted, the same cells would give 1.14 J/m², or less if those elements reacted in turn", "along (001) this ordered alloy is a stack of pure planes, and the search tried only three of each face's four endings, so which parent compound's layer meets the contact, and a surplus of up to a plane, may come from that limit or from only a slight preference"]}, "run_times": ["structure search with the learned potential PET-MAD, 5 runs (118 to 154 atoms): 634 to 920 s each on 16 vCPUs (AMD EPYC).", "r²SCAN relaxation in our DFT code, 4 runs (118 to 154 atoms): 266 to 490 s each on 16 vCPUs (Intel Xeon).", "r²SCAN single point in our DFT code (118 atoms): 707 s on 16 vCPUs (AMD EPYC).", "r²SCAN single point in our DFT code (154 atoms): 147 s on 60 vCPUs (Intel Xeon).", "r²SCAN single point in our DFT code, 2 runs (121 to 124 atoms): 191 to 221 s each on 16 vCPUs (AMD EPYC, Intel Xeon)."]}